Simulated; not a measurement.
{"formula": "C10H12Br4CoN2", "space_group": "P-1", "property": "band gap", "method": {"name": "HSE06, without phonons or spin–orbit coupling", "program": "dft", "known_error": "In our tests on 44 magnetic insulators of 3d metals, HSE06 missed the measured gap, mostly an edge of absorption, by 0.7 eV on average, and was usually too wide."}, "notes": ["The least direct gap is taken within one spin.", "Excitations within a partly filled d shell can absorb light far below this gap.", "Coordinates of k are in the reciprocal axes of the conventional cell.", "The remaining notes are on the crystal's structure and ground state.", "r²SCAN+rVV10 can choose the wrong magnetic order, or give one to a crystal that really has none."], "caution": "The crystal's structure or ground state is in some doubt; see the notes after the results.", "structure": {"cell": {"a": 7.783, "b": 8.128, "c": 12.49, "alpha": 88.67, "beta": 82.72, "gamma": 80.12}, "sites": [["N", "2i", 0.1991, 0.3364, 0.4192], ["N", "2i", 0.2417, 0.7408, 0.9239], ["H", "2i", 0.0252, 0.5862, 0.6538], ["H", "2i", 0.0647, 0.8988, 0.3725], ["H", "2i", 0.0933, 0.5547, 0.9201], ["H", "2i", 0.118, 0.953, 0.1868], ["H", "2i", 0.1535, 0.2501, 0.1526], ["H", "2i", 0.1593, 0.1391, 0.8501], ["H", "2i", 0.2083, 0.7398, 0.5187], ["H", "2i", 0.2584, 0.0991, 0.6357], ["H", "2i", 0.2709, 0.3998, 0.3628], ["H", "2i", 0.3383, 0.6587, 0.9553], ["H", "2i", 0.3909, 0.9277, 0.9237], ["H", "2i", 0.4199, 0.2587, 0.4946], ["Co", "2i", 0.4438, 0.678, 0.2207], ["C", "2i", 0.0142, 0.0408, 0.1564], ["C", "2i", 0.0121, 0.1677, 0.5685], ["C", "2i", 0.0356, 0.2058, 0.1372], ["C", "2i", 0.0275, 0.3405, 0.4117], ["C", "2i", 0.0698, 0.7443, 0.5134], ["C", "2i", 0.0965, 0.6853, 0.9035], ["C", "2i", 0.1392, 0.0115, 0.864], ["C", "2i", 0.1895, 0.1657, 0.5735], ["C", "2i", 0.2679, 0.8981, 0.9049], ["C", "2i", 0.282, 0.2524, 0.4967], ["Br", "2i", 0.1635, 0.6027, 0.2001], ["Br", "2i", 0.3905, 0.3132, 0.9539], ["Br", "2i", 0.4063, 0.9477, 0.3022], ["Br", "2i", 0.4123, 0.5374, 0.6709]], "relaxed_in": "r²SCAN+rVV10", "starting_structure": "a measured one from the Crystallography Open Database"}, "values": {"band_gap_eV": 3.56, "gap_type": "indirect, but nearly direct", "valence_top_at": "zone-boundary point k = (0.5, 0, 0.5)", "conduction_bottom_at": "Γ", "least_direct_gap_eV": 3.58, "least_direct_gap_at": "Γ"}, "ground_state": {"method": "r²SCAN+rVV10", "program": "dft", "energy_above_hull_meV_per_atom": 166, "band_gap_eV": 1.91, "magnetic_order": "ferromagnetic", "kind_of_order_is_decided_in_this_method": false}, "notes_on_the_results": {"notes": ["Both edges belong to the minority spin.", "The remaining notes are on the crystal's structure and ground state.", "The magnetic order is undecided, since the lowest states are too close to rank with confidence."]}, "run_times": {"this_property": ["HSE06 single point with band energies (58 atoms, 12 k-points, bands at 8 k-points, spin-polarised): 3.3 min on 32 vCPUs (Intel Xeon)."]}}